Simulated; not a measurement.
{"material": "amorphous In₂Si₂O₇ on GaSb", "family": "amorphous insulators on silicon, germanium and other cubic channels", "design": {"channel": "GaSb", "host": "Si", "guest": "In", "share": 0.5, "nitrogen": 0}, "what": "one cell of amorphous In₂Si₂O₇", "formula": "In22O77Si22", "method": "Quenched from the melt with the learned potential PET-MAD, which also gave the vibrations, and relaxed with its cell in r²SCAN (our DFT code). The gap with vibrations is from one snapshot, so its difference from the gap at rest is noisy. A gap is at Γ. It passes over one filled level for every 20 anions, and up to as many empty ones that are spread over fewer than ten atoms. The optical permittivity is from r²SCAN in VASP.", "check_against_measurements": {"summary": "This method failed its check, against internal photoemission from one group on 12 channels and photoemission from seven groups on silicon. Between channels, a change in the insulator's conduction edge over the channel's valence edge was 0.68 eV off (root mean square), where 0.5 was allowed and predicting no change gives 0.70. A change of insulator was 0.69 eV off for electrons, against 0.64, and 0.87 for holes, against 0.92. Without silica, both were about twice as far off as predicting no change. Against internal photoemission, the conduction edges of insulators other than silica lay 0.5 eV too low on silicon, on average, and 0.5 eV too high on germanium. Barriers for holes were 0.7 eV too high on average, and Al₂O₃'s and HfO₂'s on silicon 0.9 to 2.3 eV too high. Nine of the alloy channels weren't compared, SiGe among them. The channel's gap, which the barrier for electrons subtracts, is unchecked, as are the density, the permittivity and the bonds.", "properties": {}}, "caveats": ["By our own rule, a cell is partly crystallised if its cations' strongest Bragg peak is over half a perfect crystal's. Glassy ones have 0.15 to 0.4 of it, and some lie between.", "The hybrid's gaps of these glasses can miss those of real films by about 2 eV either way. Silica's is 9.9 eV against a measured 8.9 (Afanas'ev and Stesmans, 2000)."], "quench_ps": 14.1, "partly_crystallised": false, "density_g_cm3": 4.157, "optical_permittivity_zz": 2.91, "gap_ev": {"r2scan": 2.879, "hse06": 3.951, "dielectric_dependent_pbe0": 5.617, "dielectric_dependent_pbe0_with_vibrations": 5.49}, "cations": {"In": {"anions_around": 5.318, "median_bond_angstrom": 2.139}, "Si": {"anions_around": 4.0, "median_bond_angstrom": 1.631}}, "largest_force_left_ev_angstrom": 0.031, "structure_from_learned_potential": {"lattice_angstrom": [[12.172, 0.0, 0.0], [0.0, 12.172, 0.0], [0.0, 0.0, 12.172]], "sites_fractional": [["O", 0.3643, 0.3262, 0.2776], ["O", 0.5792, 0.8509, 0.0101], ["O", 0.4834, 0.0324, 0.8925], ["O", 0.5038, 0.8822, 0.4302], ["O", 0.897, 0.7866, 0.9803], ["O", 0.2218, 0.8654, 0.4803], ["O", 0.2249, 0.8443, 0.2766], ["Si", 0.1562, 0.5535, 0.4315], ["O", 0.7667, 0.7176, 0.7118], ["O", 0.6783, 0.4952, 0.065], ["O", 0.9712, 0.1259, 0.8167], ["O", 0.2805, 0.113, 0.8788], ["O", 0.6273, 0.1636, 0.3206], ["O", 0.5396, 0.7487, 0.7389], ["In", 0.1661, 0.6478, 0.6943], ["O", 0.0781, 0.8048, 0.644], ["Si", 0.432, 0.0435, 0.1641], ["In", 0.4844, 0.0242, 0.5894], ["O", 0.3025, 0.5105, 0.16], ["Si", 0.0779, 0.8549, 0.7692], ["O", 0.3442, 0.5885, 0.9513], ["Si", 0.5238, 0.6439, 0.2776], ["Si", 0.1851, 0.4133, 0.8588], ["In", 0.8585, 0.0622, 0.2691], ["Si", 0.5753, 0.4442, 0.1294], ["O", 0.0233, 0.857, 0.3757], ["In", 0.3522, 0.2386, 0.7706], ["O", 0.3986, 0.6778, 0.3055], ["O", 0.8604, 0.1916, 0.6317], ["In", 0.0887, 0.3228, 0.0665], ["In", 0.9356, 0.2852, 0.7795], ["In", 0.8083, 0.1557, 0.9776], ["O", 0.1375, 0.9737, 0.7543], ["O", 0.8282, 0.3144, 0.9195], ["Si", 0.9057, 0.7955, 0.3412], ["O", 0.253, 0.4954, 0.364], ["In", 0.9532, 0.0467, 0.6662], ["O", 0.9474, 0.8846, 0.796], ["O", 0.6163, 0.3217, 0.1686], ["O", 0.1902, 0.2571, 0.4577], ["Si", 0.149, 0.2132, 0.5767], ["O", 0.7063, 0.2678, 0.4942], ["In", 0.2726, 0.7402, 0.937], ["O", 0.8377, 0.1092, 0.4318], ["O", 0.6462, 0.8085, 0.5559], ["In", 0.1127, 0.0951, 0.9114], ["O", 0.4887, 0.2228, 0.4822], ["O", 0.9868, 0.6134, 0.6627], ["O", 0.5306, 0.1264, 0.1311], ["Si", 0.5408, 0.7637, 0.4775], ["In", 0.9897, 0.6966, 0.0828], ["O", 0.0728, 0.3028, 0.6411], ["In", 0.2268, 0.9849, 0.6064], ["In", 0.0083, 0.3446, 0.314], ["O", 0.4813, 0.9213, 0.1951], ["O", 0.3098, 0.8967, 0.8928], ["O", 0.8953, 0.4326, 0.7174], ["O", 0.6665, 0.1221, 0.8788], ["Si", 0.3548, 0.0116, 0.9306], ["O", 0.3901, 0.8993, 0.6617], ["O", 0.1223, 0.7528, 0.8421], ["In", 0.9971, 0.4471, 0.5777], ["Si", 0.6098, 0.1872, 0.451], ["O", 0.815, 0.9022, 0.3295], ["O", 0.9148, 0.3194, 0.4598], ["O", 0.0395, 0.4876, 0.412], ["O", 0.2534, 0.1695, 0.6514], ["Si", 0.541, 0.147, 0.8425], ["In", 0.6553, 0.9441, 0.9025], ["O", 0.1582, 0.6958, 0.075], ["O", 0.1713, 0.5426, 0.5623], ["O", 0.9217, 0.7237, 0.233], ["O", 0.2746, 0.3838, 0.7696], ["O", 0.3671, 0.0753, 0.2758], ["Si", 0.4197, 0.767, 0.6786], ["O", 0.9527, 0.3928, 0.1527], ["O", 0.32, 0.7063, 0.7399], ["In", 0.3425, 0.2055, 0.3955], ["O", 0.1239, 0.5259, 0.8223], ["Si", 0.6286, 0.1929, 0.1914], ["O", 0.8198, 0.9837, 0.9498], ["O", 0.9996, 0.182, 0.2565], ["Si", 0.833, 0.2234, 0.5049], ["O", 0.5448, 0.5181, 0.238], ["O", 0.503, 0.1399, 0.7123], ["O", 0.351, 0.0283, 0.0624], ["Si", 0.5052, 0.8151, 0.1106], ["O", 0.3834, 0.7702, 0.0791], ["Si", 0.9277, 0.904, 0.9333], ["O", 0.1469, 0.6785, 0.385], ["O", 0.9644, 0.1774, 0.0403], ["In", 0.9035, 0.7554, 0.6098], ["O", 0.0847, 0.0928, 0.563], ["Si", 0.6598, 0.792, 0.6949], ["O", 0.3442, 0.0474, 0.4906], ["O", 0.6285, 0.0635, 0.5091], ["O", 0.7482, 0.1445, 0.1489], ["O", 0.9777, 0.9979, 0.1686], ["O", 0.571, 0.7242, 0.182], ["O", 0.4656, 0.4335, 0.0521], ["O", 0.1565, 0.3647, 0.2217], ["O", 0.668, 0.9172, 0.7388], ["In", 0.8288, 0.4334, 0.0432], ["In", 0.3552, 0.9226, 0.3639], ["Si", 0.1472, 0.8132, 0.3837], ["In", 0.7491, 0.9477, 0.4818], ["O", 0.8637, 0.73, 0.448], ["In", 0.2761, 0.6963, 0.1946], ["O", 0.2432, 0.4062, 0.9861], ["O", 0.481, 0.256, 0.8817], ["Si", 0.346, 0.4875, 0.0313], ["O", 0.0878, 0.3212, 0.8897], ["O", 0.9311, 0.5585, 0.9831], ["O", 0.1509, 0.1495, 0.0891], ["Si", 0.2743, 0.4178, 0.2582], ["In", 0.9456, 0.5624, 0.819], ["O", 0.445, 0.7148, 0.5562], ["O", 0.8703, 0.9241, 0.5912], ["Si", 0.0312, 0.1155, 0.1413], ["O", 0.0464, 0.9509, 0.9672], ["O", 0.5882, 0.6739, 0.3927]]}, "structure_after_r2scan": {"lattice_angstrom": [[11.79, 0.392, -0.088], [0.392, 12.211, -0.059], [-0.088, -0.059, 12.155]], "sites_fractional": [["O", 0.3699, 0.3146, 0.2703], ["O", 0.5918, 0.8342, 0.014], ["O", 0.4813, 0.0306, 0.8915], ["O", 0.5377, 0.8662, 0.4279], ["O", 0.9027, 0.7736, 0.9503], ["O", 0.2319, 0.8486, 0.4776], ["O", 0.2242, 0.8474, 0.2723], ["Si", 0.1755, 0.5565, 0.436], ["O", 0.7888, 0.7076, 0.7285], ["O", 0.6723, 0.4909, 0.0797], ["O", 0.949, 0.1297, 0.8078], ["O", 0.2667, 0.114, 0.8831], ["O", 0.6268, 0.1466, 0.3189], ["O", 0.5476, 0.7448, 0.7505], ["In", 0.1713, 0.6432, 0.7009], ["O", 0.0783, 0.8131, 0.6335], ["Si", 0.4373, 0.0343, 0.1635], ["In", 0.4727, 0.0454, 0.5908], ["O", 0.3047, 0.5141, 0.1622], ["Si", 0.0774, 0.8613, 0.7592], ["O", 0.3417, 0.583, 0.9467], ["Si", 0.5314, 0.6384, 0.2866], ["Si", 0.1688, 0.4227, 0.8614], ["In", 0.8726, 0.072, 0.2786], ["Si", 0.5711, 0.4357, 0.1381], ["O", 0.0209, 0.8509, 0.3793], ["In", 0.3344, 0.2391, 0.7746], ["O", 0.406, 0.6972, 0.3111], ["O", 0.8453, 0.2202, 0.6294], ["In", 0.0998, 0.3246, 0.0725], ["In", 0.9245, 0.2986, 0.78], ["In", 0.8198, 0.1513, 0.9764], ["O", 0.1411, 0.9741, 0.7508], ["O", 0.8208, 0.3106, 0.9231], ["Si", 0.9021, 0.8045, 0.3276], ["O", 0.2774, 0.4903, 0.372], ["In", 0.922, 0.0596, 0.6479], ["O", 0.9425, 0.897, 0.7855], ["O", 0.613, 0.3122, 0.1775], ["O", 0.1701, 0.2497, 0.4483], ["Si", 0.139, 0.2102, 0.572], ["O", 0.6854, 0.2753, 0.482], ["In", 0.2755, 0.7421, 0.9354], ["O", 0.8498, 0.129, 0.4366], ["O", 0.6604, 0.7832, 0.5736], ["In", 0.0968, 0.083, 0.8983], ["O", 0.4732, 0.2069, 0.4794], ["O", 0.9903, 0.6176, 0.6467], ["O", 0.5362, 0.1129, 0.1281], ["Si", 0.5563, 0.7469, 0.4893], ["In", 0.9858, 0.6848, 0.0716], ["O", 0.0637, 0.3058, 0.6378], ["In", 0.221, 0.9739, 0.597], ["In", 0.0109, 0.3569, 0.3194], ["O", 0.4896, 0.9095, 0.1955], ["O", 0.3128, 0.8958, 0.8945], ["O", 0.8819, 0.451, 0.7211], ["O", 0.6642, 0.1212, 0.8892], ["Si", 0.3507, 0.011, 0.9316], ["O", 0.3967, 0.906, 0.6633], ["O", 0.1225, 0.7577, 0.8329], ["In", 0.9793, 0.4537, 0.5779], ["Si", 0.6032, 0.1797, 0.4472], ["O", 0.8121, 0.9165, 0.3111], ["O", 0.8952, 0.3469, 0.4572], ["O", 0.0563, 0.4917, 0.4267], ["O", 0.2549, 0.1677, 0.6414], ["Si", 0.5343, 0.149, 0.8512], ["In", 0.655, 0.9434, 0.9164], ["O", 0.1581, 0.6977, 0.0686], ["O", 0.2118, 0.567, 0.5604], ["O", 0.9226, 0.729, 0.2221], ["O", 0.2597, 0.3904, 0.7697], ["O", 0.3732, 0.0634, 0.2765], ["Si", 0.4251, 0.7729, 0.6853], ["O", 0.955, 0.4002, 0.1514], ["O", 0.3252, 0.7149, 0.7446], ["In", 0.3269, 0.1955, 0.3814], ["O", 0.1069, 0.5391, 0.8268], ["Si", 0.6312, 0.1823, 0.1907], ["O", 0.8226, 0.9779, 0.9633], ["O", 0.9869, 0.2019, 0.2544], ["Si", 0.8218, 0.2451, 0.4991], ["O", 0.533, 0.5115, 0.2459], ["O", 0.4995, 0.1495, 0.719], ["O", 0.3509, 0.0238, 0.0632], ["Si", 0.5172, 0.7999, 0.1136], ["O", 0.3935, 0.7569, 0.0801], ["Si", 0.9298, 0.8968, 0.9237], ["O", 0.1563, 0.6727, 0.3664], ["O", 0.9912, 0.1616, 0.033], ["In", 0.9091, 0.7649, 0.5935], ["O", 0.0747, 0.0928, 0.5646], ["Si", 0.6711, 0.7829, 0.7124], ["O", 0.3374, 0.0328, 0.4805], ["O", 0.6309, 0.0616, 0.5139], ["O", 0.7576, 0.1403, 0.1476], ["O", 0.0128, 0.0072, 0.1913], ["O", 0.5872, 0.7111, 0.1924], ["O", 0.4639, 0.4233, 0.054], ["O", 0.1574, 0.3854, 0.2286], ["O", 0.6795, 0.9062, 0.7551], ["In", 0.8278, 0.4351, 0.039], ["In", 0.3715, 0.9031, 0.3589], ["Si", 0.1527, 0.8079, 0.3782], ["In", 0.722, 0.9194, 0.4604], ["O", 0.8416, 0.7512, 0.4332], ["In", 0.2764, 0.6957, 0.1933], ["O", 0.2349, 0.4126, 0.9879], ["O", 0.4601, 0.2523, 0.8956], ["Si", 0.3424, 0.4866, 0.0308], ["O", 0.0763, 0.3313, 0.8915], ["O", 0.9181, 0.5582, 0.9746], ["O", 0.1728, 0.1719, 0.1322], ["Si", 0.284, 0.4195, 0.2598], ["In", 0.9159, 0.5957, 0.8093], ["O", 0.4502, 0.7185, 0.5621], ["O", 0.8503, 0.9291, 0.5775], ["Si", 0.0514, 0.1249, 0.1563], ["O", 0.0503, 0.938, 0.9629], ["O", 0.599, 0.6506, 0.4049]]}, "run_times": ["r²SCAN and HSE06 on the channel's crystal in our DFT code (8 atoms): 64 s on 16 vCPUs (AMD EPYC).", "melt, quench and vibrations of the glass with PET-MAD, 6 runs (121 atoms): 1,505 to 3,036 s each on 4 vCPUs (AMD EPYC, Intel Xeon).", "r²SCAN relaxation of the glass in our DFT code, 6 runs (121 atoms): 483 to 802 s each on 16 vCPUs (AMD EPYC, Intel Xeon).", "levels of the glass in our DFT code, once with HSE06 and twice with dielectric-dependent PBE0, 6 runs (121 atoms): 249 to 633 s each on 16 vCPUs (AMD EPYC, Intel Xeon).", "melt and quench of the insulator on the channel with PET-MAD, 10 runs (276 atoms): 669 to 1,914 s each on 16 vCPUs (AMD EPYC, Intel Xeon).", "r²SCAN relaxation of the stack in our DFT code, 10 runs (276 atoms): 491 to 1,558 s each on 16 vCPUs (AMD EPYC, Intel Xeon)."]}